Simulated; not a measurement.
{"formula": "VSi2", "space_group": "P6_422", "property": "an error bar on a formation energy", "method": {"name": "BEEF-vdW's ensemble, starting from the crystal as relaxed in r²SCAN", "program": "VASP 6.6.1", "settings": {"compare": "elements"}, "run_in": "BEEF-vdW", "as_run": ["Energies in BEEF-vdW, by VASP. Each spread is one standard deviation over its ensemble of functionals, with the structures and densities held.", "The crystal was relaxed again in BEEF-vdW, from its ground state's magnetic order, and its volume grew by 1.5% and it lost its moments."], "by_quantity": ["formation energy: BEEF-vdW, with its ensemble's spread"], "in_general": "The crystal, its elements and competing phases are relaxed in BEEF-vdW, a trained functional with an ensemble of variants (Wellendorff et al., 2012). Of our 124 nonmagnetic compounds, 65% had a measured enthalpy within one spread. BEEF-vdW's formation enthalpies were 0.18 eV per atom too shallow for insulators, 0.12 for carbides, nitrides and borides, and about right for intermetallics. The spread misses errors that all variants share, as in NiO. VASP gives the energies, their parts, forces and stresses, and ASE makes the ensemble's members from the parts. Our own scripts step the structures to their minima, take differences between phases, and work out the members' spread and shares."}, "notes": ["Energies in BEEF-vdW, by VASP. Each spread is one standard deviation over its ensemble of functionals, with the structures and densities held.", "It wasn't set against any competing phase.", "All the ensemble's functionals are GGAs, so its spread leaves out what a U or exact exchange would do to d or f electrons with moments. Our 124 test compounds had no moments."], "values": {"formation_energy_in_BEEF-vdW_in_eV_per_atom": -0.466, "spread_of_the_formation_energy_over_BEEF-vdW's_ensemble_in_eV_per_atom": 0.278}, "structure": {"cell": {"a": 4.53, "c": 6.325}, "sites": [["V", "3c", 0.5, 0, 0], ["Si", "6i", 0.1626, 0.3252, 0]], "relaxed_in": "r²SCAN", "starting_structure": "a measured one from the Crystallography Open Database"}, "notes_on_the_results": {"notes": ["The crystal was relaxed again in BEEF-vdW, from its ground state's magnetic order, and its volume grew by 1.5% and it lost its moments.", "Formation energy: −0.466 eV per atom, with a spread of 0.278, from bcc V (space group Im-3m) and Si (space group Fd-3m)."], "on_the_method": {"uncertainty_of_the_calculation": {"formation energy": "0.28 eV per atom"}}}, "run_times": {"this_calculation": ["VASP, BEEF-vdW single point, 4 runs (9 atoms): from 51 s (48 k-points, spin-polarised, light settings) to 2.6 min (567 k-points, spin-polarised) on 16 vCPUs (AMD EPYC), summing to 7.0 min.", "The learned potential PET-OMat, finite-difference Hessian to precondition DFT's relaxation, 2 runs (9 atoms): 10 to 11 s each on 4 vCPUs (AMD EPYC).", "VASP, BEEF-vdW relaxation, 2 runs (9 atoms, 3 steps): 1.7 min (245 k-points) and 3.0 min (567 k-points) on 16 vCPUs (AMD EPYC).", "VASP, BEEF-vdW single point with its error ensemble, 3 runs: from 22 s (1 atom, 20×20×20 k-mesh) to 42 s (9 atoms, 567 k-points) on 16 vCPUs, summing to 89 s.", "Together these used 3.5 vCPU-hours."]}}